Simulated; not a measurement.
{"material": "Hf0.5Zr0.5O2 with Ba on 3.12% of the cation sites and compensating vacancies on 1.56% of the O sites, as a (111) film at +1% biaxial strain", "wanted": "its permittivity, stiffness and piezoelectric constants", "series": ["Hf0.5Zr0.5O2 with 1 X on cation sites and 1 anion vacancy, in a cell of 32 formula units, as a (111) film at +1% strain: the element X changes", "Hf0.5Zr0.5O2 with 1 Ba on cation sites and 1 anion vacancy, in a cell of 32 formula units, as a (111) film: the strain changes", "Fluorite oxides with 1 Ba on cation sites and 1 anion vacancy, in a cell of 32 formula units, as a (111) film at +1% strain: the host changes"], "method": "Plane-wave PAW DFT in our DFT code, at 0 K, in a neutral periodic cell of 32 formula units, Zr16Hf15BaO63, with a smooth cutoff centred at 570 eV (510 in HSE06). Structures were searched with the learned potential PET-MAD, and relaxed on the forces of r²SCAN+rVV10. The cations are in one fixed quasi-random arrangement. Vacancies and guest anions are on the lowest sites that a search of each stress-free phase found. The search for the tetragonal phase leans against forms in which Hf and Zr lose their eighth bond, so such a form can lie lower. The film is a bulk cell with no surfaces, whose plane is held at this strain from the same composition's stress-free polar phase (positive is tensile). It can stretch and shear out of that plane. The other phases are clamped to that plane, each in the lowest of the orientations that fit it best. One that wasn't found may last in an orientation that fits less well. Values in r²SCAN, PBEsol and LDA are each relaxed again in that functional, on its own lattice. Gaps are between the last filled and the first empty level on four k-points that include Γ, after a search for lower electronic states, and HSE06's are on the r²SCAN+rVV10 structures. Optical permittivities and Born charges are by perturbation theory, on k-points that our DFT code refines. The ions' harmonic response, the stiffness and the Berry phases are by finite differences on the k-point (¼, ¼, ¼).", "definitions": "Permittivities are relative and at fixed strain, stiffnesses are at fixed field, and piezoelectric constants are the proper ones. All are those of one domain, with no part from moving walls, hopping defects or a change of phase. Axes 1, 2 and 3 are x, y and z, which lie along or near each cell's a, b and c. In the polar phase a is the long axis, and c points along the polarisation as counted from the fluorite structure. The tetragonal phase has a cell like the fluorite's, and its fourfold axis is that of its largest shift, which is usually a. d33f is along the normal of the film, with the plane across it clamped. A mean is a third of the trace. Stiffnesses are the slopes of the stress in the strained state, and C13 is that of σ3. The effective polar frequency is that at which one vibration with all the Born charges' strength would give the ions' part of the permittivity. The shifts are means along axis 3, for a field or a strain along it, and linearity is tested only there. Coordinations are Hoppe's effective ones.", "known_errors": ["Mean errors of r²SCAN+rVV10 against measurements at room temperature, with marks that were set beforehand: monoclinic and polar fluorites' static permittivity, 17% on 4 values (mark 25%); bulk yttria-stabilised zirconia's static permittivity, 21% on 4 values (mark 20%) and 44% on 1 change with doping, which misses; doped tetragonal and cubic films' static permittivity, 41% on 6 values (mark 25%), which misses; yttria-stabilised zirconia's optical permittivity, 9% on 1 value (mark 10%).", "For HfO2 and its alloys alone, the sizes were off by these amounts: static permittivity −31 to +145% (8 values).", "For ZrO2 and its alloys alone, the sizes were off by these amounts: static permittivity −11 to +27% (6 values); optical permittivity +9% (1 value).", "Laboratories differ by up to about half on these permittivities. Stiffnesses, piezoelectric constants, strained films and uncompensated vacancies weren't checked against measurements.", "Against denser k-meshes, in one or two doped cells, the semilocal permittivities, stiffnesses and e33 moved by 0.2% at most, and the shears' e by under 2%, but the one k-point splits tetragonal HfO2's two equal principal values by up to 6%.", "In 16 polar cells VASP, along our DFT code's patterns of shifts, differed on average by 2.9% in the ions' part of ε33, 3.7% in e33 and 0.6% in C33.", "In 3 doped hafnias, the standard deviation between two or three quasi-random arrangements was 0 to 2% in the monoclinic phase's mean static permittivity, 1 to 5% in the polar one's, 18 to 39% in the tetragonal one's and 7 to 43% in e33.", "In 5 doped zirconias, the standard deviation between two or three quasi-random arrangements was 0 to 1% in the monoclinic phase's mean static permittivity, 1 to 10% in the polar one's, 2 to 7% in the tetragonal one's and 3 to 32% in e33."], "doubts": ["Some of these results are doubtful; see the notes after them."], "phases": {"polar orthorhombic (Pca2₁)": {"mean_static_permittivity": {"r²SCAN+rVV10": 24.2, "r²SCAN": 25.2, "PBEsol": 25.7, "LDA": 24.0}, "static_permittivity_normal_to_the_film": {"r²SCAN+rVV10": 23.4, "r²SCAN": 24.3, "PBEsol": 24.8, "LDA": 23.3}, "static_permittivity_11_22_33": {"r²SCAN+rVV10": [21.2, 25.6, 26.0], "r²SCAN": [21.7, 26.8, 27.0], "PBEsol": [22.5, 27.6, 26.9], "LDA": [21.2, 25.6, 25.1]}, "mean_optical_permittivity": {"r²SCAN+rVV10": 4.87, "r²SCAN": 4.84, "PBEsol": 5.3, "LDA": 5.3}, "e33_C_per_m2": {"r²SCAN+rVV10": -1.42, "r²SCAN": -1.33, "PBEsol": -1.34, "LDA": -1.5}, "e31_C_per_m2": {"r²SCAN+rVV10": -1.89, "r²SCAN": -2.28, "PBEsol": -1.8, "LDA": -1.36}, "e32_C_per_m2": {"r²SCAN+rVV10": -1.81, "r²SCAN": -1.84, "PBEsol": -1.72, "LDA": -1.65}, "e15_C_per_m2": {"r²SCAN+rVV10": -0.33, "r²SCAN": -0.42, "PBEsol": -0.33, "LDA": -0.22}, "e24_C_per_m2": {"r²SCAN+rVV10": 0.59, "r²SCAN": 0.56, "PBEsol": 0.63, "LDA": 0.66}, "d33f_pm_per_V": {"r²SCAN+rVV10": -2.22, "r²SCAN": -2.59, "PBEsol": -2.08, "LDA": -1.69}, "C11_C22_C33_GPa": {"r²SCAN+rVV10": [341, 359, 362], "r²SCAN": [310, 358, 363], "PBEsol": [329, 346, 349], "LDA": [370, 363, 362]}, "C23_C13_C12_GPa": {"r²SCAN+rVV10": [115, 97, 123], "r²SCAN": [114, 86, 111], "PBEsol": [113, 98, 122], "LDA": [120, 115, 142]}, "C44_C55_C66_GPa": {"r²SCAN+rVV10": [87, 80, 113], "r²SCAN": [84, 73, 107], "PBEsol": [80, 74, 106], "LDA": [86, 84, 116]}, "gap_eV": {"r²SCAN+rVV10": 4.3, "r²SCAN": 4.31, "PBEsol": 3.78, "LDA": 3.78, "HSE06": 5.39}, "lattice_constants_A": {"r²SCAN+rVV10": [5.294, 5.065, 5.104], "r²SCAN": [5.31, 5.077, 5.12], "PBEsol": [5.284, 5.06, 5.097], "LDA": [5.238, 5.022, 5.053]}, "what_explains_them_in_r²SCAN+rVV10": {"angles_deg": [90.7, 90.8, 90.7], "volume_per_cation_site_A3": 34.21, "density_g_per_cm3": 8.013, "by_element": {"Ba": {"coordination": 7.0, "bond_A": 2.604, "bader_charge_e": 1.53, "mean_born_charge_e": 2.84, "shift_against_O_pm_per_MV_per_cm": 0.62, "shift_against_O_pm_per_percent_of_strain": -1.98}, "Hf": {"coordination": 6.6, "bond_A": 2.134, "bader_charge_e": 2.73, "mean_born_charge_e": 5.24, "shift_against_O_pm_per_MV_per_cm": 0.87, "shift_against_O_pm_per_percent_of_strain": -1.03}, "Zr": {"coordination": 6.6, "bond_A": 2.148, "bader_charge_e": 2.68, "mean_born_charge_e": 5.3, "shift_against_O_pm_per_MV_per_cm": 0.91, "shift_against_O_pm_per_percent_of_strain": -1.1}, "O": {"coordination": 3.3, "bond_A": 2.141, "bader_charge_e": -1.36, "mean_born_charge_e": -2.64}}, "mean_stress_in_the_plane_GPa": 3.3, "anions'_mean_polar_shift_A": 0.281, "vacancies'_and_guest_anions'_sites": [{"what": "anion vacancy", "bonded_sites": ["Ba", "Hf", "Zr"], "nearest_dopant_A": 2.0}], "effective_polar_frequency_per_cm": 293, "ions'_part_of_the_permittivity_33": {"linear": 21.2, "between fields of ±1 MV/cm": 21.2}, "with_the_ions_clamped": {"e33_C_per_m2": 0.59, "C33_GPa": 414}, "ions'_part_of_e33_C_per_m2": {"linear": -2.02, "between strains of ±0.5%": -2.02}}}, "tetragonal (P4₂/nmc)": {"orientation": "It has its fourfold axis at about 55° to the film's normal.", "mean_static_permittivity": {"r²SCAN+rVV10": 33.5, "r²SCAN": 35.8, "PBEsol": 37.0, "LDA": 33.1}, "static_permittivity_normal_to_the_film": {"r²SCAN+rVV10": 32.8, "r²SCAN": 34.5, "PBEsol": 36.7, "LDA": 31.7}, "static_permittivity's_principal_values": {"r²SCAN+rVV10": [27.3, 30.5, 42.6], "r²SCAN": [28.4, 33.8, 45.2], "PBEsol": [29.1, 32.1, 49.8], "LDA": [28.1, 31.0, 40.2]}, "mean_optical_permittivity": {"r²SCAN+rVV10": 4.91, "r²SCAN": 4.88, "PBEsol": 5.34, "LDA": 5.35}, "gap_eV": {"r²SCAN+rVV10": 4.24, "r²SCAN": 4.28, "PBEsol": 3.73, "LDA": 3.71, "HSE06": 5.38}, "lattice_constants_A": {"r²SCAN+rVV10": [5.164, 5.13, 5.144], "r²SCAN": [5.175, 5.144, 5.164], "PBEsol": [5.155, 5.123, 5.134], "LDA": [5.114, 5.079, 5.086]}, "share_of_Hf_and_Zr_with_eight_bonds_of_those_that_vacancies_allow": {"r²SCAN+rVV10": 0.41, "r²SCAN": 0.37, "PBEsol": 0.41, "LDA": 0.44}, "what_explains_them_in_r²SCAN+rVV10": {"angles_deg": [89.6, 91.8, 91.4], "volume_per_cation_site_A3": 34.04, "density_g_per_cm3": 8.053, "by_element": {"Ba": {"coordination": 8.1, "bond_A": 2.633, "bader_charge_e": 1.54, "mean_born_charge_e": 2.81, "shift_against_O_pm_per_MV_per_cm": 0.65}, "Hf": {"coordination": 6.6, "bond_A": 2.135, "bader_charge_e": 2.73, "mean_born_charge_e": 5.27, "shift_against_O_pm_per_MV_per_cm": 0.95}, "Zr": {"coordination": 6.7, "bond_A": 2.16, "bader_charge_e": 2.69, "mean_born_charge_e": 5.34, "shift_against_O_pm_per_MV_per_cm": 0.9}, "O": {"coordination": 3.4, "bond_A": 2.152, "bader_charge_e": -1.36, "mean_born_charge_e": -2.66}}, "mean_stress_in_the_plane_GPa": 3.0, "anions'_mean_tetragonal_shift_along_a_b_c_A": [0.0, 0.13, 0.18], "vacancies'_and_guest_anions'_sites": [{"what": "anion vacancy", "bonded_sites": ["Ba", "Hf", "Hf", "Hf"], "nearest_dopant_A": 2.1}], "effective_polar_frequency_per_cm": 242, "ions'_part_of_the_permittivity_33": {"linear": 23.2, "between fields of ±1 MV/cm": 23.2}}}, "monoclinic (P2₁/c)": {"orientation": "It has its long axis (when stress-free) at about 55° to the film's normal, its twofold axis at about 55° to the film's normal and the normal within its obtuse angle.", "mean_static_permittivity": {"r²SCAN+rVV10": 20.0, "r²SCAN": 20.4, "PBEsol": 20.8, "LDA": 19.8}, "static_permittivity_normal_to_the_film": {"r²SCAN+rVV10": 21.7, "r²SCAN": 22.1, "PBEsol": 22.5, "LDA": 21.1}, "static_permittivity's_principal_values": {"r²SCAN+rVV10": [17.6, 20.6, 21.9], "r²SCAN": [17.5, 21.3, 22.3], "PBEsol": [18.0, 21.7, 22.8], "LDA": [17.5, 20.3, 21.5]}, "mean_optical_permittivity": {"r²SCAN+rVV10": 4.88, "r²SCAN": 4.85, "PBEsol": 5.31, "LDA": 5.32}, "gap_eV": {"r²SCAN+rVV10": 4.28, "r²SCAN": 4.31, "PBEsol": 3.78, "LDA": 3.76, "HSE06": 5.36}, "lattice_constants_A": {"r²SCAN+rVV10": [5.11, 5.309, 4.946], "r²SCAN": [5.132, 5.32, 4.958], "PBEsol": [5.103, 5.305, 4.935], "LDA": [5.052, 5.266, 4.896]}, "what_explains_them_in_r²SCAN+rVV10": {"angles_deg": [89.7, 94.8, 90.0], "volume_per_cation_site_A3": 33.42, "density_g_per_cm3": 8.201, "by_element": {"Ba": {"coordination": 6.4, "bond_A": 2.581, "bader_charge_e": 1.52, "mean_born_charge_e": 2.9, "shift_against_O_pm_per_MV_per_cm": 0.6}, "Hf": {"coordination": 6.6, "bond_A": 2.118, "bader_charge_e": 2.71, "mean_born_charge_e": 5.2, "shift_against_O_pm_per_MV_per_cm": 0.53}, "Zr": {"coordination": 6.5, "bond_A": 2.132, "bader_charge_e": 2.67, "mean_born_charge_e": 5.26, "shift_against_O_pm_per_MV_per_cm": 0.57}, "O": {"coordination": 3.3, "bond_A": 2.123, "bader_charge_e": -1.35, "mean_born_charge_e": -2.62}}, "mean_stress_in_the_plane_GPa": -5.0, "vacancies'_and_guest_anions'_sites": [{"what": "anion vacancy", "bonded_sites": ["Ba", "Hf", "Zr"], "nearest_dopant_A": 2.1}], "effective_polar_frequency_per_cm": 335, "ions'_part_of_the_permittivity_33": {"linear": 15.5, "between fields of ±1 MV/cm": 15.5}}}}, "changes": {"from": "Hf0.5Zr0.5O2 with Ba on 3.12% of the cation sites and compensating vacancies on 1.56% of the O sites, as a (111) film at 0% biaxial strain", "the polar phase's static permittivity normal to the film": {"r²SCAN+rVV10": 0.1, "r²SCAN": 0.2, "PBEsol": 0.1, "LDA": 0.2, "methods_agree_on_the_sign": "too close to tell"}, "the polar phase's e33, in C/m²": {"r²SCAN+rVV10": 0.13, "r²SCAN": 0.04, "PBEsol": 0.12, "LDA": 0.19, "methods_agree_on_the_sign": "yes"}, "the polar phase's d33 with its plane clamped, in pm/V": {"r²SCAN+rVV10": 0.44, "r²SCAN": 0.38, "PBEsol": 0.51, "LDA": 0.57, "methods_agree_on_the_sign": "yes"}, "the tetragonal phase's static permittivity normal to the film, with its fourfold axis at about 55° to the film's normal": {"r²SCAN+rVV10": 1.3, "r²SCAN": 3.9, "PBEsol": 3.4, "LDA": 0.8, "methods_agree_on_the_sign": "yes", "note": "In at least one method the other case's tetragonal cell is far from its pure phase."}}, "r²SCAN+rVV10_structure_of_the_polar_phase": {"cell_A": [[10.587, -0.056, -0.076], [-0.062, 10.13, -0.076], [-0.062, -0.056, 10.208]], "fractional_positions": {"Ba": "0.0086 0.0303 0.0124", "Hf": "0.9802 0.9881 0.5011; 0.0145 0.7557 0.2490; 0.9804 0.4957 0.5026; 0.0157 0.2617 0.7391; 0.7330 0.7577 0.5008; 0.7284 0.2549 0.4983; 0.5177 0.7558 0.7494; 0.5149 0.7565 0.2486; 0.4881 0.4933 0.9984; 0.4818 0.4905 0.4973; 0.5161 0.2570 0.7465; 0.2646 0.9864 0.2546; 0.2366 0.7533 0.9994; 0.2303 0.7574 0.5010; 0.2529 0.2628 0.9867", "Zr": "0.0126 0.7598 0.7541; 0.9835 0.4828 0.9980; 0.0081 0.2661 0.2699; 0.7671 0.9899 0.7488; 0.7627 0.9884 0.2525; 0.7404 0.7604 0.0017; 0.7644 0.4901 0.7510; 0.7634 0.4937 0.2486; 0.7274 0.2562 0.9998; 0.4850 0.9861 0.9992; 0.4817 0.9865 0.5017; 0.5114 0.2566 0.2495; 0.2642 0.9853 0.7536; 0.2662 0.4950 0.7452; 0.2630 0.4923 0.2458; 0.2355 0.2537 0.4970", "O": "0.8632 0.8535 0.8704; 0.8819 0.8537 0.6235; 0.8647 0.8540 0.3791; 0.8765 0.8415 0.1340; 0.9335 0.5863 0.8227; 0.8164 0.5912 0.5708; 0.9320 0.5884 0.3236; 0.8155 0.5820 0.0669; 0.8651 0.3482 0.8735; 0.8825 0.3570 0.6225; 0.8609 0.3559 0.3775; 0.8878 0.3480 0.1263; 0.9277 0.0953 0.7829; 0.8097 0.0844 0.5518; 0.9353 0.0863 0.3111; 0.7925 0.0948 0.0789; 0.6144 0.8917 0.8765; 0.6318 0.8902 0.6249; 0.6122 0.8896 0.3761; 0.6311 0.8918 0.1262; 0.6819 0.6570 0.8187; 0.5666 0.6563 0.5701; 0.6813 0.6577 0.3213; 0.5686 0.6573 0.0736; 0.6135 0.3938 0.8732; 0.6327 0.3909 0.6241; 0.6118 0.3929 0.3756; 0.6327 0.3922 0.1246; 0.6762 0.1564 0.8194; 0.5641 0.1565 0.5714; 0.6769 0.1586 0.3208; 0.5502 0.1614 0.0681; 0.3693 0.8509 0.8761; 0.3816 0.8533 0.6272; 0.3629 0.8514 0.3761; 0.3872 0.8577 0.1260; 0.4342 0.5920 0.8224; 0.3178 0.5913 0.5692; 0.4308 0.5883 0.3183; 0.3179 0.5854 0.0685; 0.3705 0.3581 0.8666; 0.3859 0.3546 0.6192; 0.3603 0.3561 0.3687; 0.3868 0.3583 0.1186; 0.4251 0.0949 0.8254; 0.3137 0.0879 0.5714; 0.4286 0.0890 0.3225; 0.2899 0.0878 0.0716; 0.1286 0.8800 0.8715; 0.1293 0.8954 0.6239; 0.1127 0.8918 0.3777; 0.1471 0.8678 0.1376; 0.1805 0.6503 0.8244; 0.0683 0.6577 0.5749; 0.1821 0.6540 0.3273; 0.0732 0.6393 0.0810; 0.1198 0.3890 0.8754; 0.1346 0.3924 0.6225; 0.1132 0.3990 0.3770; 0.1321 0.3497 0.1216; 0.1733 0.1527 0.8276; 0.0634 0.1638 0.5585; 0.1767 0.1550 0.3163"}}, "notes_on_the_results": {"doubts": ["In every method the tetragonal cell has distorted with the cell's own period, and only 37 to 44% of the Hf and Zr that could have eight bonds keep them. That can halve its permittivity."]}, "run_times": ["one phase's search with PET-MAD, and its r²SCAN+rVV10 relaxations in our DFT code, 3 runs (95 atoms): 437 to 1,236 s each on 4 vCPUs (AMD EPYC).", "one phase's search with PET-MAD, and its r²SCAN+rVV10 relaxations in our DFT code, 3 runs (95 atoms): 582 to 2,456 s each on 8 vCPUs (AMD EPYC).", "one phase's r²SCAN+rVV10 relaxations in our DFT code as a clamped film, with starts and steps from PET-MAD, 3 runs (95 atoms): 193 to 808 s each on 8 vCPUs (AMD EPYC, Intel Xeon).", "r²SCAN+rVV10 relaxations and responses to fields and strains, for 3 phases, in our DFT code (95 atoms): 9,542 s on 16 vCPUs (Intel Xeon).", "the phases relaxed again in r²SCAN, in our DFT code, with steps from PET-MAD (95 atoms): 301 s on 8 vCPUs (Intel Xeon).", "r²SCAN relaxations and responses to fields and strains, for 3 phases, in our DFT code (95 atoms): 4,832 s on 16 vCPUs (Intel Xeon).", "the phases relaxed again in PBEsol, in our DFT code, with steps from PET-MAD (95 atoms): 119 s on 8 vCPUs (AMD EPYC).", "PBEsol relaxations and responses to fields and strains, for 3 phases, in our DFT code (95 atoms): 1,968 s on 16 vCPUs (Intel Xeon).", "the phases relaxed again in LDA, in our DFT code, with steps from PET-MAD (95 atoms): 109 s on 8 vCPUs (AMD EPYC).", "LDA relaxations and responses to fields and strains, for 3 phases, in our DFT code (95 atoms): 1,326 s on 16 vCPUs (AMD EPYC).", "HSE06 single points in our DFT code, with a search for lower electronic states (95 atoms): 29 s on one H100."]}